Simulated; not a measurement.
{"formula": "FrUI6", "space_group": "C2", "property": "Bader charges", "method": {"name": "r²SCAN+U (U = 1 eV on uranium), with Bader's analysis of the density", "program": "our DFT code", "known_error": "In our tests on over 100 crystals, our DFT code's and VASP's mean charges of an element differed by 0.01 e in the median, and by about 0.3 e at most, in perchlorates, where our DFT code's match a calculation with all the electrons."}, "notes": ["A Bader charge is not an oxidation state: in a salt it's usually smaller, and in an alloy it also counts how the atoms share the space.", "Our own script averages the atoms' charges, and gives any maximum of the density on a bond between two like atoms of a non-metal or metalloid to those atoms.", "The values leave out spin–orbit coupling.", "The remaining notes are on the crystal's structure and ground state.", "Nearly all the compounds of Fr from which the hull is built are copies of like elements' compounds, so a missing competing phase is likelier than usual.", "The ground state's moments on uranium are the spins alone, without the orbital moments that spin–orbit coupling brings. The real moments on uranium, and their order, may be quite different, or they may vanish.", "In our tests on UO₂, CeO₂ and CeF₃, the gap in r²SCAN+U was about 1 to 3 eV too narrow (against the measured gaps in Chen and Kaltsoyannis, J. Phys. Chem. C 126, 11426, 2022; Lukens et al., Chemical Science, 2023; and Itoh et al., Journal of Luminescence, 2009).", "r²SCAN+U can choose the wrong magnetic order, or give one to a crystal that really has none."], "caution": "The crystal's structure or ground state is in some doubt; see the notes after the results.", "values": {"mean_charges_e": {"Fr": 0.88, "U": 2.02, "I": -0.48}, "mean_basin_volumes_Å3": {"Fr": 48.4, "U": 20.7, "I": 55.5}}, "structure": {"cell": {"a": 7.409, "b": 15.518, "c": 7.753, "beta": 97.08}, "sites": [["Fr", "2a", 0, 0, 0], ["U", "2b", 0, 0.2798, 0.5], ["I", "4c", 0.2774, -0.0845, 0.6316], ["I", "4c", 0.2355, 0.1499, 0.3683], ["I", "4c", 0.2372, 0.2753, 0.8342]], "relaxed_in": "r²SCAN+U (U = 1 eV on uranium)", "starting_structure": "a guess, made by putting other elements into another crystal's structure, with its cell estimated from like compounds, by learned potentials and a fit to DFT's volumes"}, "ground_state": {"method": "r²SCAN+U", "program": "our DFT code", "energy_above_hull_meV_per_atom": 53, "magnetic_order": "antiferromagnetic"}, "notes_on_the_results": {"notes": ["The basins leave out 9% of the cell, where the density is under 0.001 electrons per bohr³.", "The remaining notes are on the crystal's structure and ground state.", "The crystal's relaxation moved far from the starting structure.", "Another structure of this formula, one built by analogy with a form of CsUI₆, in space group C2/m, lies 25 meV per atom below the crystal."]}, "run_times": {"this_property": ["Our DFT code, r²SCAN+U single point with Bader charges (16 atoms, 72 k-points, spin-polarised): 2.1 min on 16 vCPUs (AMD EPYC)."]}}